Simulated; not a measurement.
{"film": "amorphous Ta₃N₅", "guest": "V", "charge": "+4", "method": "Plane-wave PAW DFT in our DFT code, at Γ, in fixed periodic cells with one added atom of the guest. Many starts were proposed by a learned potential, and r²SCAN found every structure here, with a cutoff of 330 eV, coarse grids and a held total spin. Energies are single points at those structures, with a free spin and the program's search for lower electronic states, in r²SCAN, r²SCAN+rVV10 and PBEsol at 570 eV, and in HSE06 and DD-PBE0 at 510 eV. (The cutoffs are smooth, and the program's warnings quote their upper ends, 10% higher.) Another method may prefer another site, spin or path than r²SCAN's. DD-PBE0 is PBE0 with 1/ε∞ of exact exchange, here 0.11. A full shell with a wide gap was tested for a magnetic state only in r²SCAN. There is no spin–orbit coupling, and no thermal or zero-point term. A cell's highest filled and lowest empty Kohn–Sham levels are given where they lie at the guest, shifted for its images, which can put them outside the gap.", "cells": "The film is modelled by 5 periodic cells, with no surface, which were chosen from 8 for a low energy and a wide gap. They were quenched from the melt, with springs to keep hot anions from pairing: 3 by the learned potential NEP89, under 1 GPa, at a median of about 40 K/ps and 2 by the learned potential PET-MAD-S 1.6 at a median of about 300 K/ps. The learned potential PET-MAD-S 1.6 then annealed each briefly and kept whichever of 230 or more local disturbances lowered it, and r²SCAN+rVV10 relaxed it to zero stress. This record uses 2 of them.", "check_against_measurements": "This film and charge haven't been checked. In the method's main check, which it missed, singly charged ions' barriers in SiO₂ and As₂Se₃ were about a quarter too low. Six looser comparisons were from 56% too low to 31% too high, and four disputed or doubtful measurements were missed by factors of 2 to 9.", "known_errors": "Cells' barriers scatter by a median 21% of their mean. A missed chain leaves a barrier too high, and a missed site too low. Searched twice as hard from another seed, 11 barriers under 2.8 eV moved by a mean of 7% (37% at worst). Higher ones are usually too high: 11 moved by a mean of 12% (39% at worst), mostly downwards. The RPA, at r²SCAN's structures, differed from 113 full shells' barriers by a mean of 4%, and VASP's r²SCAN from 14 barriers by 1%. In cells four times as large, 9 barriers at charge +1 moved by a mean of 1.4%, and 3 other saddles weren't found again. Real films have rarer and deeper traps, and other defects, than a few small cells do.", "film_alone": {"atoms_in_a_cell": {"N": 70, "Ta": 42}, "density_g_per_cm3": 10.28, "r²SCAN_permittivity_at_Γ_as_a_median_of_three_cells": {"static": 42.15, "optical": 8.98}, "gap_at_Γ_eV": {"r²SCAN": 1.71, "r²SCAN+rVV10": 1.7, "PBEsol": 1.41, "HSE06": 2.33, "DD-PBE0": 2.14}}, "definitions": "A cell's barrier is the highest top on the lowest chain of hops found that takes the guest from its lowest site to a site at least 10 Å away, and counts from the lowest site. The search, in r²SCAN, pulled the guest from the low sites in many directions, ran elastic bands between some of them, converged the saddles that mattered, and relaxed to both sides of each. The other methods were run only at the first site and r²SCAN's one or two highest tops, so they can miss their own highest. It's that atom's own barrier, with no field and no other defect. The charge is the whole cell's, and the barrier has no correction for its images. The film's strain energy is that of its atoms as they stand, with the guest taken away, over the untouched film. Its lasting change compares the last site with the first, each emptied and relaxed. Two of the film's atoms count as bonded up to 0.33 Å over their covalent radii's sum, unless both are Si, Ge, B or P and they share two or more N, O or C neighbours. A bond is listed as broken or made only if their distance also changes by over 0.5 Å, and a metal's contacts with metals, Si or Ge aren't listed.", "this_charge's_mean_energy_over_the_stablest_at_mid-gap_eV": {"r²SCAN": 0.0, "HSE06": 0.0}, "mean_barrier_eV": {"r²SCAN": 3.35, "r²SCAN+rVV10": 3.34, "PBEsol": 3.25, "HSE06": 3.41, "DD-PBE0": 3.29}, "methods_spread_percent_of_r²SCAN's": 5, "methods_agree_on_the_cells'_order": true, "rates": {"about": "log₁₀ of the rate a second of such a move, from each method's mean barrier, with an assumed prefactor of 10¹³ a second, no field, and the film and the charge unchanged. An error of 0.2 eV is 1.5 powers of ten at 400 °C.", "100 °C": {"r²SCAN": -32.2, "r²SCAN+rVV10": -32.1, "PBEsol": -30.9, "HSE06": -33.1, "DD-PBE0": -31.4, "r²SCAN's_slowest_and_fastest_cells": [-37.5, -26.9]}, "400 °C": {"r²SCAN": -12.1, "r²SCAN+rVV10": -12.0, "PBEsol": -11.3, "HSE06": -12.5, "DD-PBE0": -11.6, "r²SCAN's_slowest_and_fastest_cells": [-15.0, -9.1]}}, "by_cell": {"cell 1": {"search": "10 paths that a learned potential proposed, 339 pulls and 13 bands met 176 sites and 50 converged saddles, in 17,949 force calls, of which the last 4,554 gained little or nothing.", "barrier_eV": {"r²SCAN": 2.96, "r²SCAN+rVV10": 2.99, "PBEsol": 3.12, "HSE06": 3.14, "DD-PBE0": 3.05}, "r²SCAN": {"lowest_site": {"film's_bonds_changed": {"broken": {"Ta–N": 11}, "made": {"Ta–N": 16}}, "neighbours_Å": "N 1.67, N 1.97, N 1.99, N 2.15, N 2.16", "guest's_Bader_charge_e": 1.77, "cell's_moment_μB": 1.0, "guest's_Hirshfeld_moment_μB": 0.8, "highest_filled_level": {"over_the_film's_valence_edge_eV": 0.57, "share_on_the_guest": 0.55}, "film's_strain_energy_eV": 5.02, "atoms_within_3.6_Å_of_the_guest_xyz": "N 1.01 1.32 0.15; N 0.38 -1.19 1.53; N -1.04 0.58 -1.59; N -1.74 0.73 1.04; N 1.79 -1.06 -0.59; Ta 2.44 -0.46 1.36; Ta -1.63 -0.96 2.14; Ta 0.07 2.41 -1.62; Ta 0.95 -2.26 -1.87; N -0.98 -2.55 -1.44; Ta -2.86 1.07 -0.71; Ta -1.29 2.73 1.62; N -1.56 3.01 -0.48"}, "highest_top": {"distance_from_the_lowest_site_Å": 6.2, "film's_bonds_changed_since_then": {"broken": {"Ta–N": 22}, "made": {"Ta–N": 13}}, "neighbours_Å": "N 1.75, N 1.95, N 2.05, N 2.08, N 2.58, N 2.63", "guest's_Bader_charge_e": 1.84, "cell's_moment_μB": 1.0, "guest's_Hirshfeld_moment_μB": 0.9, "highest_filled_level": {"over_the_film's_valence_edge_eV": 0.25, "share_on_the_guest": 0.51}, "lowest_empty_level": {"over_the_film's_valence_edge_eV": 1.23, "share_on_the_guest": 0.37}, "film's_strain_energy_eV": 6.72, "atoms_within_3.6_Å_of_the_guest_xyz": "N 0.83 0.98 -1.19; N -0.08 1.12 1.59; N -0.61 -1.25 -1.50; N -1.02 -1.38 1.18; N 2.41 -0.23 0.88; N -1.46 2.07 -0.72; Ta 0.36 -0.28 -2.77; Ta 1.84 1.62 1.40; Ta -1.77 -2.29 -0.33; Ta -0.82 -0.35 2.89; Ta -1.64 2.51 1.20; N -1.13 1.02 -3.05; Ta 0.10 2.96 -1.83"}, "hops": [{"top_eV": 2.62, "neighbours_at_the_top_Å": "N 1.77, N 1.88, N 1.91, N 1.97, N 2.57", "next_site_eV": 1.46, "neighbours_there_Å": "N 1.80, N 1.81, N 1.89, N 1.98", "guest_moves_Å": 3.3, "film's_largest_move_Å": 1.9, "lesser_sites_passed": 4}, {"top_eV": 2.74, "top_is": "the highest point of a pull or a band, as no saddle converged", "neighbours_at_the_top_Å": "N 1.76, N 1.82, N 1.88, N 1.97, Ta 2.57", "next_site_eV": 0.9, "neighbours_there_Å": "N 1.82, N 1.86, N 1.95, N 2.00, N 2.31", "guest_moves_Å": 1.1, "film's_largest_move_Å": 1.1}, {"top_eV": 2.82, "neighbours_at_the_top_Å": "N 1.77, N 1.88, N 2.06, N 2.07, N 2.16", "next_site_eV": 0.9, "neighbours_there_Å": "N 1.79, N 1.90, N 2.09, N 2.09, N 2.13, N 2.71", "guest_moves_Å": 3.6, "film's_largest_move_Å": 0.9, "lesser_sites_passed": 4}, {"top_eV": 2.66, "top_is": "the highest point of a pull or a band, as no saddle converged", "neighbours_at_the_top_Å": "N 1.89, N 1.94, N 1.98, N 1.98, N 2.39", "next_site_eV": 1.43, "neighbours_there_Å": "N 1.82, N 1.86, N 1.95, N 1.95, N 2.28", "guest_moves_Å": 1.8, "film's_largest_move_Å": 1.1, "lesser_sites_passed": 1}, {"top_eV": 2.96, "neighbours_at_the_top_Å": "N 1.75, N 1.95, N 2.05, N 2.08, N 2.58, N 2.63", "next_site_eV": 0.5, "neighbours_there_Å": "N 1.74, N 1.99, N 2.03, N 2.09", "guest_moves_Å": 3.8, "film's_largest_move_Å": 0.9, "lesser_sites_passed": 2}, {"top_eV": 1.66, "neighbours_at_the_top_Å": "N 1.75, N 1.89, N 1.92, N 2.52", "next_site_eV": 0.81, "neighbours_there_Å": "N 1.77, N 1.77, N 1.80, N 1.90", "guest_moves_Å": 2.8, "film's_largest_move_Å": 0.8, "lesser_sites_passed": 1}], "film's_bonds_changed_at_the_end": {"broken": {"Ta–N": 15}, "made": {"Ta–N": 11}}, "lasting_change_in_the_film_eV": -0.56}}, "cell 2": {"search": "8 paths that a learned potential proposed, 248 pulls and 14 bands met 173 sites and 34 converged saddles, in 15,269 force calls, of which the last 4,950 gained little or nothing.", "barrier_eV": {"r²SCAN": 3.74, "r²SCAN+rVV10": 3.69, "PBEsol": 3.39, "HSE06": 3.68, "DD-PBE0": 3.54}, "r²SCAN": {"lowest_site": {"film's_bonds_changed": {"broken": {"Ta–N": 7}, "made": {"Ta–N": 6}}, "neighbours_Å": "N 1.75, N 1.95, N 2.02, N 2.06, N 2.07, N 2.83", "guest's_Bader_charge_e": 1.9, "cell's_moment_μB": 1.0, "guest's_Hirshfeld_moment_μB": 0.71, "highest_filled_level": {"over_the_film's_valence_edge_eV": 0.36, "share_on_the_guest": 0.45}, "film's_strain_energy_eV": 4.21, "atoms_within_3.6_Å_of_the_guest_xyz": "N 1.43 0.21 0.97; N 0.23 -0.88 -1.72; N 0.02 1.66 -1.16; N -1.12 0.95 1.44; N -1.02 -1.54 0.92; N -2.66 0.71 -0.64; Ta -0.24 -0.75 2.76; Ta 1.34 0.69 -2.46; Ta -1.57 2.43 -0.22; Ta -2.81 -0.32 1.00; N 2.41 -2.15 0.08; Ta 3.27 -0.15 -0.26; N 2.69 1.62 -1.19; Ta 1.95 -2.37 -1.71"}, "highest_top": {"distance_from_the_lowest_site_Å": 8.1, "film's_bonds_changed_since_then": {"broken": {"Ta–N": 11}, "made": {"Ta–N": 11}}, "neighbours_Å": "N 1.79, N 1.89, N 2.00, N 2.40, N 2.60, N 2.64", "guest's_Bader_charge_e": 1.83, "cell's_moment_μB": 1.0, "guest's_Hirshfeld_moment_μB": 0.97, "highest_filled_level": {"over_the_film's_valence_edge_eV": -0.18, "share_on_the_guest": 0.46}, "lowest_empty_level": {"over_the_film's_valence_edge_eV": 0.63, "share_on_the_guest": 0.45}, "film's_strain_energy_eV": 5.08, "atoms_within_3.6_Å_of_the_guest_xyz": "N -0.33 0.78 1.57; N -0.41 1.38 -1.23; N 1.10 -1.07 -1.28; N 2.21 0.95 0.08; N -1.47 -2.13 -0.28; N 0.42 -2.01 1.66; Ta 1.25 2.05 1.34; Ta 0.39 -2.72 -0.23; Ta 1.12 0.56 -2.50; Ta -0.10 -0.60 3.20; N 1.91 0.02 2.77; N -2.87 0.04 -1.80"}, "hops": [{"top_eV": 3.29, "neighbours_at_the_top_Å": "N 1.82, N 1.93, N 1.96, N 1.97, N 2.46, N 2.73", "next_site_eV": 1.52, "neighbours_there_Å": "N 1.74, N 1.90, N 1.91, N 1.94", "guest_moves_Å": 2.8, "film's_largest_move_Å": 2.3, "lesser_sites_passed": 1}, {"top_eV": 2.17, "neighbours_at_the_top_Å": "N 1.84, N 1.86, N 1.89, N 2.24, N 2.34, N 2.78", "next_site_eV": 0.94, "neighbours_there_Å": "N 1.88, N 1.89, N 1.98, N 2.00, N 2.19", "guest_moves_Å": 1.7, "film's_largest_move_Å": 0.8, "lesser_sites_passed": 2}, {"top_eV": 2.01, "neighbours_at_the_top_Å": "N 1.90, N 1.90, N 2.12, N 2.21, N 2.36, N 2.40", "next_site_eV": 0.87, "neighbours_there_Å": "N 1.88, N 1.92, N 1.93, N 1.95, N 2.14", "guest_moves_Å": 2.0, "film's_largest_move_Å": 1.1, "lesser_sites_passed": 2}, {"top_eV": 3.69, "neighbours_at_the_top_Å": "N 1.82, N 1.88, N 1.93, N 2.07, N 2.22", "next_site_eV": 1.07, "neighbours_there_Å": "N 1.79, N 1.90, N 1.93, N 2.04, N 2.10, N 2.36", "guest_moves_Å": 3.7, "film's_largest_move_Å": 1.0, "lesser_sites_passed": 4}, {"top_eV": 3.74, "neighbours_at_the_top_Å": "N 1.79, N 1.89, N 2.00, N 2.40, N 2.60, N 2.64", "next_site_eV": 0.28, "neighbours_there_Å": "N 1.83, N 1.91, N 1.97, N 2.00, N 2.06", "guest_moves_Å": 2.9, "film's_largest_move_Å": 1.0, "lesser_sites_passed": 1}, {"top_eV": 3.27, "top_is": "the highest point of a pull or a band, as no saddle converged", "neighbours_at_the_top_Å": "N 1.76, N 1.89, N 1.98, N 1.98, N 2.70, N 2.78", "next_site_eV": 3.0, "neighbours_there_Å": "N 1.73, N 1.77, N 1.91, N 1.92", "guest_moves_Å": 3.6, "film's_largest_move_Å": 0.9, "lesser_sites_passed": 3}], "film's_bonds_changed_at_the_end": {"broken": {"Ta–N": 8}, "made": {"Ta–N": 11}}, "lasting_change_in_the_film_eV": 0.16}}}, "run_times": ["further relaxations at one charge, in r²SCAN at the searches' cutoff, in our DFT code, 2 runs (113 atoms): 217 to 236 s each on one H100.", "a stretch of the search for hops, in r²SCAN at the searches' cutoff, in our DFT code, 4 runs (113 atoms): 826 to 2,918 s each on one H100.", "searches for saddles and their ends with a learned potential, and not DFT, 4 runs (113 atoms): 728 to 800 s each on one shared H100.", "saddles from proposed paths, in r²SCAN at the searches' cutoff, in our DFT code, 2 runs (113 atoms): 596 to 669 s each on one H100.", "single points in r²SCAN, with the search for lower states, in our DFT code, 8 runs (112 to 113 atoms): 131 to 1,745 s each on 8 vCPUs (AMD EPYC 9755).", "single points in r²SCAN, then r²SCAN+rVV10, then PBEsol, with the search for lower states, in our DFT code, 6 runs (113 atoms): 345 to 688 s each on 8 vCPUs (AMD EPYC 9755).", "single points in HSE06, then DD-PBE0, with the search for lower states, in our DFT code, 6 runs (113 atoms): 37 to 57 s each on one H100.", "relaxations of the film with the guest taken out, in r²SCAN at the searches' cutoff, in our DFT code, 2 runs (112 atoms): 331 to 433 s each on 4 vCPUs (AMD EPYC 9755)."]}